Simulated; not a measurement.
{"formula": "WO3", "space_group": "P2_1/c", "property": "point defect", "of": {"defect": "Nb on W's site", "site": ["W", "4e", 0.4688, 0.5255, 0.7168]}, "method": {"name": "r²SCAN supercell at one k-point, searched from several starting structures in PBEsol, relaxed in VASP, given its energies by single points in our DFT code, corrected for its size, and set against HSE06's band edges, with VASP's changes of energy in a larger supercell of 128 atoms", "program": "VASP 6.6.1 for the supercells' structures, with our DFT code for their energies, our DFT code for the band edges and the permittivity, and pydefect 0.10.1 for the correction", "known_error": "Twenty-four acceptors' levels were 0.26 eV from measured ones on average, and mostly too deep; formation energies were 0.5 eV off for Schottky and Frenkel pairs, nearly all in halides, and a like calculation of neutral oxygen vacancies was 0.8 eV off; those tests had no larger supercell, with which 21 acceptors' error fell from 0.22 to 0.16 eV. All those tests but the oxygen vacancies' had VASP's energies for the supercells, and not our DFT code's. The cells weren't relaxed again in our DFT code, which would usually change the energies only slightly."}, "notes": ["Where Nb has a partly filled d or f shell, its levels are less sure, since r²SCAN misplaces such a shell.", "Only the nearest neighbours are listed, so longer bonds may be left out. An element's sites are numbered in the order in which the structure lists them. In such a compound of W, HSE06's gap may be too wide as well as too narrow, and the levels' depths err with it. The edges' error also passes into the formation energies of charged states, and of those with a shallow or localised carrier.", "The remaining notes are on the crystal's structure and ground state.", "The gap in r²SCAN is typically 20 to 30% too narrow, by our tests."], "caution": "Some of these results are doubtful; see the notes after them.", "values": {"host_band_gap_eV": 2.9, "stable_charges": null, "transition_levels": [{"charges": "+2/+1", "above_valence_band_eV": null, "below_conduction_band_eV": null}, {"charges": "+1/-1", "above_valence_band_eV": null, "below_conduction_band_eV": null}], "formation_energy_with_fermi_level_at_valence_band_top_eV": {"+2": -0.61, "+1": null, "-1": 2.65}, "formation_energy_with_fermi_level_in_mid_gap_eV": 1.2, "growth_for_these_energies": {"favours_the_defect": "most", "chemical_potentials_from_elements_at_0_K_eV": {"Nb": -7.38, "W": -5.95}, "in_equilibrium_with": ["O₂ gas at 1000 K and 1 bar", "solid Nb₁₂WO₃₃ from the Materials Project"]}, "unpaired_electrons": {"+2": 1, "+1": 0, "-1": 0}}, "structure": {"cell": {"a": 7.341, "b": 7.554, "c": 10.603, "beta": 133.12}, "sites": [["W", "4e", 0.0331, 0.0301, 0.2807], ["W", "4e", 0.4688, 0.5255, 0.7168], ["O", "4e", 0.0229, 0.2406, 0.7353], ["O", "4e", 0.2134, 0.0106, 0.9951], ["O", "4e", 0.2238, 0.0355, 0.5055], ["O", "4e", 0.2787, 0.5339, 0.2787], ["O", "4e", 0.2801, 0.5336, 0.7807], ["O", "4e", 0.5026, 0.7405, 0.2206]], "relaxed_in": "r²SCAN", "starting_structure": "a measured one from the Crystallography Open Database"}, "ground_state": {"method": "r²SCAN", "program": "our DFT code", "energy_above_hull_meV_per_atom": 0, "magnetic_order": "none"}, "notes_on_the_results": {"notes": ["Charges from +3 to −1 were calculated, in a supercell of 64 atoms whose images lie 10.5 Å apart. There, at one mean-value k-point, away from Γ, VASP relaxed 104 defect structures with PBEsol, and then, with r²SCAN, the best at each charge that the defect held. A relaxation stops, often at its first step in the second functional, once it is predicted to gain under 4 meV more in the first or 8 meV in the second, and that gain is counted. One that runs out of steps may have up to 50 meV left. The size correction (after Kumagai and Oba) uses a static permittivity of 11 to over 200 by axis. Each of two sites of W had its own search through the charges. The numbers here are for the site W2, on which the defect costs least in r²SCAN, to within 0.05 eV, at a charge of +2.", "Aligned by the mean electrostatic potential, HSE06's valence-band top lies 0.67 eV below r²SCAN's, and its conduction-band bottom 0.30 eV above r²SCAN's, whose gap is 1.93 eV with the supercell's settings. These values leave out spin–orbit coupling, which narrows the ground state's gap by 0.08 eV. Unless it is said below, a deep level stays put while those edges move, so its depth changes by that edge's shift.", "The formation energies and levels are from single points in our DFT code with r²SCAN, at the same k-point, on the structures that VASP relaxed: the perfect cell's and the defect's at charges of +3, +2, +1, 0 and −1, and also as the trapped hole distorts it. The elements' energies are our DFT code's too, as the chemical potentials are. The structures, the spins, the orbitals that decide which states count and the changes in the larger supercell are VASP's. So are r²SCAN's own gap and band edges above. Any other structure's energy is VASP's, plus the two codes' difference at the nearest of those charges.", "With r²SCAN, VASP also relaxed the states that are stable or nearly so in a larger supercell, of 128 atoms whose images lie 13.0 Å apart, and corrected them likewise. That changed their energies by +0.07 eV at +2, +0.08 eV at +1, −0.06 eV at 0 and −0.01 eV at −1. The results include those changes, while the structures and any other state's energy are the first cell's. Counting from the valence-band top, the first cell alone gave (+2/−1) at 1.11 eV. Not all of that is settled.", "At a charge of −1, it has 5 O at 1.83 to 2.15 Å, where W had 5 O at 1.76 to 2.08 Å. At a charge of +2, with one unpaired electron and 90% of the atoms' spin on two O, it has 6 O at 1.87 to 2.25 Å, where W had 5 O at 1.76 to 2.08 Å, and lies 0.6 Å off the site, and one O atom has moved 1.3 Å off its site.", "At a charge of +1 it or the atoms near it can rearrange, but the best such structure that was found misses being stable by 0.63 eV where it comes nearest: it has 6 O at 1.89 to 2.12 Å, where W had 5 O at 1.76 to 2.08 Å, and lies 0.3 Å off the site, and one O atom has moved 1.4 Å off its site.", "The levels on the other site are only for information, and are from r²SCAN's energies in the first supercell, counted from HSE06's valence-band top. On W1 it costs 0.01 eV more in mid-gap, and has (+2/−1) at 1.12 eV.", "These further numbers aren't settled. A state at a charge of +3 isn't counted, since this method can't put a further, loosely held hole on the same footing as the trapped first one. If it is counted, then by r²SCAN's own states, at +3, +2, +1, 0 and −1, without the trapped one, (+3/+2) lies 0.31 eV above the valence-band top. The distortion that traps the hole costs 0.79 eV, so that its light would peak at 1.56 eV.", "The closed shell at a charge of +1 came out unstable beside a stable open one, from whose structure it wasn't started. So a lower form or spin of it may have been missed, and its energy and levels aren't settled.", "These numbers aren't settled, and are only for information. The charges that came out stable are +2 and −1. With the Fermi level at the valence-band top, the formation energy came out at 1.10 eV at a charge of +1. Counted from the valence-band top, the runs put the level (+2/−1) at 1.09 eV.", "With the Fermi level at the valence-band top, the formation energy is 2.10 eV at a charge of 0. By these runs that charge is never stable.", "O₂ is taken as no richer than at 1000 K and 1 bar, and all else is at 0 K. With the Fermi level less than 0.31 eV above the valence-band top, or less than 0.25 eV below the conduction-band bottom, its energy is below zero, so it would form until it had pushed the Fermi level back."]}, "run_times": {"this_property": ["Our DFT code, HSE06 single point with band energies (32 atoms, 3×3×3 k-mesh, bands at 6 k-points): 4.5 min on 16 vCPUs (AMD EPYC).", "Our DFT code, r²SCAN single point with band energies (32 atoms, 54 k-points, bands at 4 k-points): 7 s on 16 vCPUs (AMD EPYC).", "Our DFT code, r²SCAN single point with band energies (32 atoms, 54 k-points, bands at 12 k-points): 1.9 min on 4 vCPUs (Intel Xeon).", "Our DFT code, r²SCAN DFPT Γ-point phonons, permittivity and Born charges with their ground state (32 atoms, 36 k-points, 36-point k-mesh for the density and further k-points of its own for the field's response): 10 s on one H100 GPU.", "Our DFT code, r²SCAN DFPT Γ-point phonons with their ground state (32 atoms, 128 k-points): 2.9 min on 16 vCPUs (AMD EPYC).", "pydefect, finite-size charge corrections, 127 runs: 2 to 6 s each on 4 vCPUs (AMD EPYC), summing to 5.9 min.", "Our DFT code, r²SCAN single point, 7 runs (64 atoms, 1 k-point): from 26 s to 71 s (both of those: charged cell) on 4 vCPUs (Intel Xeon), summing to 6.0 min.", "Its runs, timed or not, include those on the perfect crystal, and any on an element, but not those behind its hull of competing phases."]}}